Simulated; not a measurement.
{"formula": "RbCoSbF6", "space_group": "P3", "property": "relaxed structure and formation energy", "method": {"name": "r²SCAN+U (U = 2.3 eV on Co)", "program": "dft", "known_error": "On oxides and halides with a U in our tests, it missed measured formation enthalpies by 0.03 eV per atom and volumes by 1% on average. Its competing phases and elements may have used any of our builds. Put on one zero, their energies agreed within 0.13 meV per atom in nine of ten, but about one magnetic run in fifty ended in another state."}, "notes": ["A learned potential took the relaxation's first steps, and DFT finished it. No distortion of lower symmetry was looked for, except any that an order of spins or orbitals brings, so the crystal may be unstable against one.", "The values with spin–orbit coupling rest on a further run, with no atom moved and the spins started along c. All the others leave it out.", "The hull is built from a list of measured and predicted phases of these elements, in the same method. Most of those were relaxed by a learned potential and then loosely by DFT, which in a few left the potential's cell as it was.", "The energies of the metals with a U, and of O₂, F₂ and Cl₂, each have a shift that is fitted to measured formation enthalpies.", "In our tests on fluorides of Cr and Co, the method favoured the metal's higher valence by about 0.2 eV per metal atom, which bears on the energy above the hull.", "A label such as F1 counts that element's sites, in the structure's order.", "The formation energy is relative to bcc Rb, Co's fitted energy, rhombohedral Sb and F₂'s fitted energy.", "Our list of phases has no other structure of this formula, so none was compared.", "In our tests on five chlorides and bromides, the gap in r²SCAN with a U was up to 1.5 eV too narrow. We have tested no fluoride, whose gap may be several eV too narrow.", "r²SCAN+U can choose the wrong magnetic order, or give one to a crystal that really has none."], "caution": "Some of these results are doubtful; see the notes after them.", "structure": {"cell": {"a": 5.767, "c": 5.347}, "sites": [["Rb", "1a", 0, 0, 0], ["Co", "1b", "1/3", "2/3", 0.4304], ["Sb", "1c", "2/3", "1/3", 0.499], ["F", "3d", 0.0619, 0.3383, 0.6051], ["F", "3d", 0.443, 0.4072, 0.2432]], "relaxed_in": "r²SCAN+U (U = 2.3 eV on Co)", "before_relaxation": {"source": "a calculated one from the Alexandria database", "space_group": "P3", "cell": {"a": 5.824, "c": 5.565}, "sites": [["Rb", "1a", 0, 0, 0], ["Co", "1b", "1/3", "2/3", 0.4517], ["Sb", "1c", "2/3", "1/3", 0.5026], ["F", "3d", 0.0534, 0.3494, 0.6313], ["F", "3d", 0.4321, 0.4067, 0.2588]]}}, "values": {"formation_energy_eV_per_atom": -2.535, "energy_above_hull_meV_per_atom": 87, "band_gap_eV": 3.73, "gap_is_direct": false, "least_direct_gap_eV": 3.81, "density_g_per_cm3": 4.1, "volume_Å3_per_atom": 17.11, "magnetic_order": "ferromagnetic", "kind_of_order_is_decided_in_this_method": false, "net_moment_μB_per_formula_unit": 3.0, "formation_energy_with_spin_orbit_eV_per_atom": -2.53, "band_gap_with_spin_orbit_eV": 3.71, "dimensions_of_bonding": 3, "is_polar": true, "nearest_neighbours_Å": {"Co–F": 1.99, "Sb–F": 2.07, "Rb–F": 2.77}, "neighbours": {"Rb": "6 F (3 at 2.77 and 3 at 2.78 Å) [RbF₆ octahedron, angles 68 to 100°; 3 more F at 3.57 Å]", "Co": "6 F (3 at 1.99 and 3 at 2.14 Å) [CoF₆ octahedron, angles 75 to 100°]", "Sb": "6 F (3 at 2.07 and 3 at 2.34 Å)", "F1": "1 Co at 1.99 Å, 1 Sb at 2.34 Å (Co–F–Sb 101°) and 1 Rb at 2.77 Å", "F2": "1 Sb at 2.07 Å, 1 Co at 2.14 Å (Sb–F–Co 106°) and 1 Rb at 2.78 Å"}, "shortest_distances_of_other_pairs_Å": {"Co–Sb": 3.35}, "lowest_mixture_of_other_formulas": [{"formula": "RbSbF4", "space_group": "P2_1/m", "share_of_atoms": 0.667, "formation_energy_eV_per_atom": -2.753, "structure_is_by_analogy": true}, {"formula": "CoF2", "space_group": "P4_2/mnm", "share_of_atoms": 0.333, "formation_energy_eV_per_atom": -2.363, "structure_is_from": "the Materials Project"}], "energy_above_that_mixture_meV_per_atom": 87}, "notes_on_the_results": {"notes": ["Another state ties with parallel spins, which are shown by convention.", "The lowest orders that were compared lie within 1 meV per magnetic atom of each other, so in this method the crystal would order only below about 10 K, if at all, unless other pairs of spins couple more strongly.", "Through its 6 F, Co shares edges with 3 Sb. Through its 6 F, Sb shares edges with 3 Co. That count leaves out Rb.", "The magnetic order is undecided, since the lowest states are too close to rank with confidence.", "The gap depends on the order: in r²SCAN+U and on the same k-points, another state, with opposed spins and no net moment, has a gap that is 0.13 eV wider.", "Occupations of the d shells' natural orbitals, out of 1 for each spin, with U = 2.3 eV on Co: Co, majority 1.00 × 5 and minority 1.00 × 2, 0.09 × 2, 0.03.", "The electrons with a U may settle in several states, and this is the lowest that a search found in this cell.", "The band gap is indirect, from a point near k = (0.33, 0.33, 0.49) to A. Both edges of the gap belong to the minority spin. The least direct gap within one spin lies at a point near k = (0.33, 0.33, 0.03). Here k is in the reciprocal axes of the conventional cell."]}, "run_times": {"relaxation_and_ground_state": ["The learned potential PET-OMat, first guess at the structure, which DFT may not use (9 atoms): 10 s on 4 vCPUs (Intel Xeon).", "r²SCAN+U single point, 3 runs (9 atoms): from 18 s (80 k-points, light settings) to 2.0 min (80 k-points, spin-polarised) on 4 vCPUs (Intel Xeon), summing to 2.9 min.", "r²SCAN+U search for the lowest filling of the orbitals, 2 runs (9 atoms, 18 k-points, spin-polarised, light settings): 15 s to 2.8 min each on 4 vCPUs (Intel Xeon).", "r²SCAN+U single point, 8 runs (spin-polarised): from 10 s (9 atoms, 4×4×4 k-mesh, light settings) to 62 s (9 atoms, 4×4×4 k-mesh) on 4 vCPUs (Intel Xeon), summing to 3.4 min.", "r²SCAN+U single point, 4 runs (spin-polarised): from 12 s (18 atoms, 36 k-points, light settings) to 65 s (18 atoms, 162 k-points) on 16 vCPUs (Intel Xeon), summing to 1.9 min.", "r²SCAN+U relaxation, 2 runs (9 atoms, spin-polarised): 8 s (80 k-points, 2 steps) and 10 s (4×4×4 k-mesh, 10 steps) on 16 vCPUs.", "r²SCAN+U single point with band energies, 3 runs (9 atoms, 324 k-points, spin-polarised): from 12 s (bands at 66 k-points) to 22 s (bands at 95 k-points) on 16 vCPUs, summing to 52 s.", "r²SCAN+U single point with band energies (9 atoms, 4×4×4 k-mesh, bands at 17 k-points, spin-polarised): 22 s on 4 vCPUs (Intel Xeon).", "r²SCAN+U+SOC single point with band energies (9 atoms, 4×4×4 k-mesh, bands at 17 k-points): 18 s on 16 vCPUs (Intel Xeon).", "Together these used 94 vCPU-minutes."]}}